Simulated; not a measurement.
{"formula": "Ni3CuGe2", "space_group": "Imma", "property": "orbital make-up of the electronic states", "method": {"name": "r²SCAN, with Löwdin's projections of the states", "program": "our DFT code", "known_error": "In our tests on 61 crystals, our DFT code and VASP agreed within 0.05 eV on a centre and 1 point on a share nine times in ten, but another choice of orbitals often changes a share by 10 to 60% of itself, and typically moves a centre by 0.1 eV, or by 0.3 for an early metal's d and 0.7 for a metal's p."}, "notes": ["Our DFT code projects the states on free atoms' orbitals, made orthogonal by Löwdin's method, and our own script averages over energy, so counts and shares are approximate.", "A shell's centre is the mean energy of the middle 80% of its filled states, over all its element's atoms, and its marks are the means around their 10% and 90% points. Its count includes its share of the bonds, so a formally empty shell has one too.", "Energies are from the Fermi level, and states are counted down to −12 eV, or −17 for Ge 4s and Ge 4p. A shell may have gaps between its marks, so its centre is a mean and needn't be a level. Weight in a distant band can pull a mark far out, and the centre too.", "Densities of states are of both spins, and are converged to about 5%, except beside narrow peaks and in dips. Those at the Fermi level are averaged over about 0.1 eV, so beside a steep edge they take in its tail.", "The rest of the states lies in shells that aren't named, such as most elements' outer s, or in no orbital, as between the atoms. Most metals' empty p shells aren't projected on, so their neighbours' counts and shares take in part of that weight."], "structure": {"cell": {"a": 3.895, "b": 6.331, "c": 11.551}, "sites": [["Ni", "4a", 0, 0, 0], ["Ni", "8h", 0, 0.0417, 0.3406], ["Cu", "4e", 0, 0.25, 0.8198], ["Ge", "4e", 0, 0.25, 0.1595], ["Ge", "4e", 0, 0.25, 0.5333]], "relaxed_in": "r²SCAN", "starting_structure": "a calculated one from the Alexandria database"}, "values": {"filled_shells": {"Ni 3d": {"electrons_per_atom": 8.9, "centre_eV": -2.23, "lower_mark_eV": -4.2, "upper_mark_eV": -1.0}, "Cu 3d": {"electrons_per_atom": 9.8, "centre_eV": -3.0, "lower_mark_eV": -4.2, "upper_mark_eV": -1.6}, "Ge 4s": {"electrons_per_atom": 1.5, "centre_eV": -9.95, "lower_mark_eV": -12.6, "upper_mark_eV": -4.3}, "Ge 4p": {"electrons_per_atom": 3.1, "centre_eV": -4.93, "lower_mark_eV": -8.7, "upper_mark_eV": -1.5}}, "states_at_the_fermi_level_per_eV_per_atom": 0.45, "mean_states_per_eV_per_atom_in_ranges_from_the_fermi_level": {"−1.5 to 0 eV": 0.9, "−0.3 to 0 eV": 0.53, "0 to 0.3 eV": 0.39, "0 to 1.5 eV": 0.33}, "shares_at_the_fermi_level_percent": {"Ni 3d": 58, "Ge 4p": 21, "Ge 4s": 5, "Cu 3d": 4, "the rest": 11}, "states_at_the_fermi_level_per_eV_per_atom_of_its_element": {"Ni 3d": 0.52, "Cu 3d": 0.11, "Ge 4s": 0.072, "Ge 4p": 0.29}}, "ground_state": {"method": "r²SCAN", "program": "our DFT code", "energy_above_hull_meV_per_atom": 111, "magnetic_order": "none"}, "notes_on_the_results": {"notes": ["Within 1.5 eV of the Fermi level the density of states, per eV and atom and averaged over about 0.1 eV, is highest (2.42) at the lower end of that range. Within 1.5 eV of the Fermi level it is lowest (0.28) at +0.60 eV."]}, "run_times": {"this_property": ["Our DFT code, r²SCAN single point with density of states (12 atoms, 10×10×10 k-mesh, 18×18×18 k-mesh for the density of states): 2.4 min on 16 vCPUs (Intel Xeon)."]}}